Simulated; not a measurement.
{"subject": "Zn₂SnO₄ with Cl on 3.12% of the O sites (1.5×10²¹ cm⁻³)", "series": ["Dopants on 3.12% of the O sites of Zn₂SnO₄ (1.5×10²¹ cm⁻³)", "Cl on O in Zn₂SnO₄"], "host": {"name": "Zn₂SnO₄", "space_group": "P4_122", "conventional_vectors_ang": {"a": [6.133, 0.0, 0.0], "b": [0.0, 6.133, 0.0], "c": [0.0, 0.0, 8.615]}, "about": "Its lattice was relaxed beforehand in our DFT code, with r²SCAN. It's an inverse spinel with its octahedral Zn and Sn ordered.", "conduction_edge_at": "Γ", "valence_edge_at": "0.56 of the way from Γ to Z"}, "cell": {"about": "One neutral dopant in a periodic cell with the undoped lattice, so the dopants form an ordered array, all of them substitutional, with no pairs, clusters or compensating defects. It doesn't show whether so much can be dissolved, or how much of it would be active in a real sample. In particular, one neutral dopant can't form a negative DX centre by taking another's electron.", "formula": "Zn16Sn8O31Cl", "nearest_dopants_apart_ang": 8.7, "vectors_ang": [[6.133, 6.133, 0.0], [-6.133, 6.133, 0.0], [0.0, 6.133, 8.615]]}, "structure": {"method": "r²SCAN in VASP 6.6.1 (our patched build), on a k-mesh of 3×3×3, through Γ, with our own optimiser. PBEsol first relaxed 12 starts with no symmetry in a cell of 56 atoms: the dopant on each of the 2 distinct sites, and on the best one or two, with its neighbours moved out or in, with a bond broken in either of two ways, and shaken. r²SCAN then relaxed the lowest few there, each with the symmetry that it nearly had, and the best once more with no symmetry and a bond stretched. A form with less symmetry is taken only if it's lower by about 0.03 eV. In r²SCAN, a dopant whose valence differs from the replaced atom's began with a moment, and unless one is given lost it, or was lower without it. A hybrid's own relaxation, which wasn't run, might trap a carrier that this leaves free.", "site": "O 8d, beside 3 Zn and 1 Sn", "point_group": "1", "keeps_the_site's_symmetry": true, "dopant's_move_ang": 0.33, "bonds_ang": ["Zn 2.348", "Zn 2.417", "Zn 2.471", "Sn 2.490"], "the_replaced_atom's_bonds_ang": ["Zn 1.973", "Sn 2.035", "Zn 2.049", "Zn 2.109"], "atoms_near_the_dopant_ang": ["Cl 0.000 0.000 0.000", "Zn -1.902 0.079 -1.374", "Zn 1.824 -1.581 0.137", "Zn 0.283 -0.135 2.451", "Sn 1.802 1.712 0.142", "O 0.315 -3.004 0.035", "O -1.379 -1.553 -2.216", "O -1.316 -1.413 2.350", "O -1.330 1.426 2.344", "O 1.791 -1.530 -1.983", "O -3.078 0.076 0.167", "O 0.314 3.090 0.049", "O -1.383 1.749 -2.197", "O 3.131 0.096 0.184", "O 1.779 1.423 2.181", "O 1.801 1.729 -1.944", "O 1.803 -1.424 2.191", "Zn -1.277 -2.991 1.185", "Zn 0.214 -2.830 -2.044", "Zn -1.304 3.063 1.183", "Zn 1.771 0.083 -3.127", "Sn -2.835 -0.057 2.254", "Zn 0.220 3.266 -2.048", "Sn 3.320 -0.053 2.268", "O -2.895 -2.982 -0.006"], "other_forms": [{"energy_over_it_eV": 0.41, "site": "O 8d, beside 2 Zn and 2 Sn", "point_group": "1", "keeps_the_site's_symmetry": true, "dopant's_move_ang": 0.38, "bonds_ang": ["Zn 2.359", "Sn 2.516", "Zn 2.530", "Sn 2.587"]}]}, "lattice_strain": {"method": "r²SCAN in VASP 6.6.1 (our patched build): the doped cell's stress, less the undoped cell's and corrected for the plane waves' cutoff and the forces left on its atoms, over the host's stiffness. This is the strain that would free the cell, to first order, averaged over the dopant's orientations. It includes the free carriers' own effect. The bands below are at the undoped lattice, and the gap's further change is the undoped host's under this strain, in r²SCAN.", "known_error": "Against measured lattices, for 17 dopants in Si, Ge, diamond, GaAs, GaSb and two oxides, the median error in the strain over the dopants' density was 0.25 Å³, or 9%, with every sign right, which passed our check. In those oxides, Nb's in SrTiO₃ was 1% too large, and Sn's in In₂O₃ 37% too small. It has no layered host.", "mean_linear_strain_percent": 0.832, "by_axis_percent": {"across c": 0.866, "along c": 0.762}, "linear_strain_over_the_dopants'_density_ang3": 5.39, "gap's_further_change_eV": -0.101}, "bands": {"method": "Each method is a self-consistent run in VASP 6.6.1 (our patched build) on the structure above, with a Gaussian smearing of 0.08 eV and no spin–orbit coupling. Our own script unfolds its orbitals by projecting them on the host's Bloch states. A doped cell's band edge is where most of the weight of the host's edge state has gone, so the dopant's own states may lie in the gap beyond it. Where the dopant splits degenerate states, an edge or valley is the mean of those that fold onto one k-point of the cell. Changes are from the same cell with no dopant, and an edge's own shift is against the mean potential at the cores of the host's atoms beyond the dopant's neighbours. A share on an atom is that of the weight within all the atoms' spheres. Carriers count as free where over half of their orbital (or 35%, if that gives a whole number of them) lies on the host's few states nearest the edge, or nearly all on its nearest dozen, and the edge itself holds some. Two filled orbitals that share one such state evenly count as one. The plane waves reach 430 eV, with the PAW files Cl_GW, O_GW, Sn_d and Zn_GW. The undoped host's Fermi surface for that many carriers comes from fine k-meshes of its primitive cell, in the same method, at 0 K, and gives the rigid bands' values. The unfolded band's shift and slope at one pair of k-points then give the values with the dopant, and those with the same carriers in a uniform background in its place. Those points lie away from the array's Bragg planes, on HSE06's surface for the nearest of 0.5, 1, 2 or 3 carriers in the cell. An ordered array also slows an orbital just by mixing in the host's states that it folds nearby, as a random alloy wouldn't. So the slope is divided by that which the same mixture of up to 14 of the nearest would have in the rigid bands. The Fermi level and the edges keep the array's repulsion between those states, except among nearly level ones, whose mean is taken. The optical mass is ne²/ε₀ωp², with ωp unscreened, so a measured plasma edge lies lower by about √ε∞. It has no enhancement by phonons. None of these functionals has the carriers' dynamical screening, which narrows a real doped crystal's gap, and only the hybrid has part of their exchange. The absorption edge is the lowest vertical transition that the carriers don't block, whether or not it's allowed, with no excitons or band tails. The band that holds no carriers is taken to shift as its edge does. The array folds host states near the conduction edge onto each other, and the dopant's self-consistent potential mixes them. The scattering potential is the root-mean-square matrix element between those that first become nearly level, about 1.69 eV from the edge and 0.81 Å⁻¹ apart, times the cell's volume. Where a second band is nearly level at the same wavevector, the mean includes the element with it too, which may be zero by symmetry. In the Born approximation the rate of scattering between them goes as its square. It isn't a mobility, and says nothing of scattering between other states. It's left out where the dopant mixes them strongly with further levels.", "known_error": "The masses missed our check against measured plasma energies: for 10 pairs of host and dopant, HSE06's median error was 32%, and the meta-GGAs' 19 to 34%. In HSE06, Mo in In₂O₃ got no mass, and counts as a miss. P in Ge was within 1%, Sn in In₂O₃ about 10% too light, C in GaAs 45% too heavy, and Nb in SrTiO₃ 65% too light. Two labs' masses for Al in ZnO themselves differ by a factor of 1.8. The rise of the absorption edge, or of the Fermi level over the valence edge, missed our check: for 10 donors in oxides and GaN, HSE06's was always above the measured one, by a median of 0.24 eV, or 82%, and the meta-GGAs' by 0.23 to 0.29 eV. It had the right order in 39 of the 41 pairs of one lab's samples that differ by over 0.05 eV. The gap's narrowing by carriers missed our check: for Si in β-Ga₂O₃ and Zn in GaAs, HSE06 gave only about 12% of that inferred from measurements, and the meta-GGAs about 5%. In our tests on F in ZnO and Al in Si, a cutoff of 620 eV with finer grids moved the meta-GGAs' change of gap, Fermi level and mass by at most 1%. For Al in 54 atoms of Si, a finer k-mesh moved HSE06's by 3%, 1% and under 1%. The array's shape matters. For 147 dopants in two shapes of cell, scaled to one concentration, r²SCAN's change of gap differed by a median of 0.012 eV (28% of it), and for one in ten by over 0.04 eV, or more than its own size. Between two shapes of cell, for 120 donors and acceptors in r²SCAN, the dopant's effect on the Fermi level differed by a median of 0.006 eV (2% of its depth), and for one in ten by over 0.04 eV (9%). Its effect on the mass differed by under 4% of the mass for nine in ten. ", "HSE06, a screened hybrid": {"k_mesh": "2×2×2, shifted off Γ", "spin": "It was run without spin.", "outcome": "Each dopant gives 1 free electron to the host's conduction band, or 1.5×10²¹ cm⁻³.", "undoped_gap_eV": 3.226, "gap_change_eV": -0.108, "conduction_edge": {"shift_eV": -0.162, "weight_kept_percent": 98, "on_the_dopant_percent": 1.5}, "valence_edge": {"shift_eV": -0.054, "weight_kept_percent": 94, "on_the_dopant_percent": 0.9, "split_between": [{"shift_eV": -0.076, "weight_percent": 59}, {"shift_eV": 0.019, "weight_percent": 30}]}, "free_electrons": {"with_the_dopant": {"fermi_level_above_the_conduction_edge_eV": 1.418, "fermi_level_above_the_valence_edge_eV": 4.536, "absorption_edge's_rise_eV": 1.308, "optical_mass_in_electron_masses": 0.444, "unscreened_plasma_energy_eV": 2.19}, "undoped_in_a_uniform_background": {"gap_change_eV": -0.165, "fermi_level_above_the_conduction_edge_eV": 1.439, "absorption_edge's_rise_eV": 1.273, "optical_mass_in_electron_masses": 0.436, "unscreened_plasma_energy_eV": 2.21}, "undoped_with_rigid_bands": {"fermi_level_above_the_conduction_edge_eV": 1.385, "absorption_edge's_rise_eV": 1.383, "optical_mass_in_electron_masses": 0.45, "optical_mass_by_axis": {"across c": 0.456, "along c": 0.439}, "unscreened_plasma_energy_eV": 2.17, "states_at_the_fermi_level_per_eV_cm3": 2.2e+21}}, "band_at_the_fermi_surface": {"slope_over_the_undoped_band's": 1.01, "with_only_the_seven_nearest_put_down_to_the_array": 1.01, "with_the_array's_own_slowing": 1.0, "weight_kept_percent": 96, "on_the_dopant_percent": 2.0, "mostly_in_its_shell": "p", "on_the_replaced_atom_when_undoped_percent": 1.6}, "scattering_potential_for_electrons_eV_ang3": 14.0}, "r²SCAN, a meta-GGA": {"k_mesh": "4×4×4, shifted off Γ", "spin": "It was run without spin.", "outcome": "Each dopant gives 1 free electron to the host's conduction band, or 1.5×10²¹ cm⁻³.", "undoped_gap_eV": 2.006, "gap_change_eV": 0.043, "conduction_edge": {"shift_eV": -0.014, "weight_kept_percent": 98, "on_the_dopant_percent": 1.6}, "valence_edge": {"shift_eV": -0.057, "weight_kept_percent": 94, "on_the_dopant_percent": 0.6, "split_between": [{"shift_eV": -0.14, "weight_percent": 18}, {"shift_eV": -0.059, "weight_percent": 39}, {"shift_eV": 0.018, "weight_percent": 33}]}, "free_electrons": {"with_the_dopant": {"fermi_level_above_the_conduction_edge_eV": 1.365, "fermi_level_above_the_valence_edge_eV": 3.414, "absorption_edge's_rise_eV": 1.401, "optical_mass_in_electron_masses": 0.475, "unscreened_plasma_energy_eV": 2.12}, "undoped_in_a_uniform_background": {"gap_change_eV": -0.021, "fermi_level_above_the_conduction_edge_eV": 1.388, "absorption_edge's_rise_eV": 1.361, "optical_mass_in_electron_masses": 0.465, "unscreened_plasma_energy_eV": 2.14}, "undoped_with_rigid_bands": {"fermi_level_above_the_conduction_edge_eV": 1.38, "absorption_edge's_rise_eV": 1.374, "optical_mass_in_electron_masses": 0.467, "optical_mass_by_axis": {"across c": 0.473, "along c": 0.455}, "unscreened_plasma_energy_eV": 2.13, "states_at_the_fermi_level_per_eV_cm3": 2.2e+21}, "rigid_bands'_change_with_spin_orbit_coupling": {"fermi_level's_depth_eV": 0.0, "optical_mass_percent": 0}}, "band_at_the_fermi_surface": {"slope_over_the_undoped_band's": 0.98, "with_only_the_seven_nearest_put_down_to_the_array": 0.98, "with_the_array's_own_slowing": 0.97, "weight_kept_percent": 96, "on_the_dopant_percent": 2.0, "mostly_in_its_shell": "p", "on_the_replaced_atom_when_undoped_percent": 1.7}, "scattering_potential_for_electrons_eV_ang3": 15.0}, "TASK, a meta-GGA made for band gaps": {"k_mesh": "4×4×4, shifted off Γ", "spin": "It was run without spin.", "outcome": "Each dopant gives 1 free electron to the host's conduction band, or 1.5×10²¹ cm⁻³.", "undoped_gap_eV": 2.892, "gap_change_eV": -0.007, "conduction_edge": {"shift_eV": -0.07, "weight_kept_percent": 98, "on_the_dopant_percent": 1.6}, "valence_edge": {"shift_eV": -0.063, "weight_kept_percent": 94, "on_the_dopant_percent": 0.5, "split_between": [{"shift_eV": -0.152, "weight_percent": 15}, {"shift_eV": -0.067, "weight_percent": 39}, {"shift_eV": 0.013, "weight_percent": 34}]}, "free_electrons": {"with_the_dopant": {"fermi_level_above_the_conduction_edge_eV": 1.27, "fermi_level_above_the_valence_edge_eV": 4.155, "absorption_edge's_rise_eV": 1.255, "optical_mass_in_electron_masses": 0.491, "unscreened_plasma_energy_eV": 2.08}, "undoped_in_a_uniform_background": {"gap_change_eV": -0.055, "fermi_level_above_the_conduction_edge_eV": 1.301, "absorption_edge's_rise_eV": 1.237, "optical_mass_in_electron_masses": 0.477, "unscreened_plasma_energy_eV": 2.11}, "undoped_with_rigid_bands": {"fermi_level_above_the_conduction_edge_eV": 1.286, "absorption_edge's_rise_eV": 1.278, "optical_mass_in_electron_masses": 0.483, "optical_mass_by_axis": {"across c": 0.489, "along c": 0.472}, "unscreened_plasma_energy_eV": 2.1, "states_at_the_fermi_level_per_eV_cm3": 2.3e+21}}, "band_at_the_fermi_surface": {"slope_over_the_undoped_band's": 0.98, "with_only_the_seven_nearest_put_down_to_the_array": 0.98, "with_the_array's_own_slowing": 0.96, "weight_kept_percent": 95, "on_the_dopant_percent": 2.1, "mostly_in_its_shell": "p", "on_the_replaced_atom_when_undoped_percent": 1.6}, "scattering_potential_for_electrons_eV_ang3": 9.0}, "LAK, a meta-GGA made for gaps and bonding": {"k_mesh": "4×4×4, shifted off Γ", "spin": "It was run without spin.", "outcome": "Each dopant gives 1 free electron to the host's conduction band, or 1.5×10²¹ cm⁻³.", "undoped_gap_eV": 2.263, "gap_change_eV": 0.06, "conduction_edge": {"shift_eV": 0.001, "weight_kept_percent": 98, "on_the_dopant_percent": 1.4}, "valence_edge": {"shift_eV": -0.058, "weight_kept_percent": 94, "on_the_dopant_percent": 0.5, "split_between": [{"shift_eV": -0.145, "weight_percent": 17}, {"shift_eV": -0.061, "weight_percent": 38}, {"shift_eV": 0.019, "weight_percent": 33}]}, "free_electrons": {"with_the_dopant": {"fermi_level_above_the_conduction_edge_eV": 1.343, "fermi_level_above_the_valence_edge_eV": 3.666, "absorption_edge's_rise_eV": 1.396, "optical_mass_in_electron_masses": 0.471, "unscreened_plasma_energy_eV": 2.13}, "undoped_in_a_uniform_background": {"gap_change_eV": -0.008, "fermi_level_above_the_conduction_edge_eV": 1.366, "absorption_edge's_rise_eV": 1.351, "optical_mass_in_electron_masses": 0.461, "unscreened_plasma_energy_eV": 2.15}, "undoped_with_rigid_bands": {"fermi_level_above_the_conduction_edge_eV": 1.361, "absorption_edge's_rise_eV": 1.355, "optical_mass_in_electron_masses": 0.463, "optical_mass_by_axis": {"across c": 0.469, "along c": 0.45}, "unscreened_plasma_energy_eV": 2.14, "states_at_the_fermi_level_per_eV_cm3": 2.2e+21}}, "band_at_the_fermi_surface": {"slope_over_the_undoped_band's": 0.98, "with_only_the_seven_nearest_put_down_to_the_array": 0.98, "with_the_array's_own_slowing": 0.97, "weight_kept_percent": 96, "on_the_dopant_percent": 1.9, "mostly_in_its_shell": "p", "on_the_replaced_atom_when_undoped_percent": 1.6}, "scattering_potential_for_electrons_eV_ang3": 19.0}, "agreement": "The methods agree on the number of free carriers. At the undoped lattice the gap narrows in HSE06, and widens in r²SCAN and LAK, and changes by no more than 0.01 eV in TASK. Against the rigid bands', the optical mass changes by no more than 8% in HSE06, r²SCAN, TASK and LAK."}, "run_times": ["PBEsol relaxation of a doped cell in VASP, 12 runs (56 atoms): 266 to 579 s each on 8 vCPUs (AMD EPYC, Intel Xeon).", "r²SCAN relaxation of a doped cell in VASP, 3 runs (56 atoms): 1,098 to 2,031 s each on 32 vCPUs (AMD EPYC, Intel Xeon).", "r²SCAN bands of the doped cell in VASP (56 atoms): 1,950 s on 32 vCPUs (AMD EPYC).", "r²SCAN stress of the doped cell in VASP (56 atoms): 3,158 s on 32 vCPUs (Intel Xeon).", "r²SCAN stress of the undoped cell in VASP (56 atoms): 788 s on 32 vCPUs (AMD EPYC).", "r²SCAN bands of the undoped cell in VASP (56 atoms): 653 s on 32 vCPUs (AMD EPYC).", "r²SCAN bands of the undoped cell with carriers in a uniform background in VASP (56 atoms): 586 s on 32 vCPUs (Intel Xeon).", "TASK bands of the doped cell in VASP (56 atoms): 2,078 s on 32 vCPUs (Intel Xeon).", "TASK bands of the undoped cell in VASP (56 atoms): 487 s on 32 vCPUs (AMD EPYC).", "TASK bands of the undoped cell with carriers in a uniform background in VASP (56 atoms): 807 s on 32 vCPUs (Intel Xeon).", "LAK bands of the doped cell in VASP (56 atoms): 1,289 s on 32 vCPUs (Intel Xeon).", "LAK bands of the undoped cell in VASP (56 atoms): 460 s on 32 vCPUs (AMD EPYC).", "LAK bands of the undoped cell with carriers in a uniform background in VASP (56 atoms): 578 s on 32 vCPUs (Intel Xeon).", "HSE06 bands of the doped cell in VASP (56 atoms): 4,971 s on 32 vCPUs (Intel Xeon).", "HSE06 bands of the undoped cell in VASP (56 atoms): 4,533 s on 32 vCPUs (AMD EPYC).", "HSE06 bands of the undoped cell with carriers in a uniform background in VASP (56 atoms): 3,535 s on 32 vCPUs (Intel Xeon)."]}